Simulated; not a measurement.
{"formula": "Y3RhIr2In2Ge", "space_group": "Amm2", "property": "relaxed structure and formation energy", "method": {"name": "r²SCAN", "program": "dft", "known_error": "On alloys and other crystals with few anions or none in our tests, it missed measured formation enthalpies by 0.05 eV per atom and volumes by 1.5% on average. Its competing phases and elements may have used any of our builds. Put on one zero, their energies agreed within 0.13 meV per atom in nine of ten, but about one magnetic run in fifty ended in another state."}, "notes": ["A learned potential took the relaxation's first steps, and DFT finished it. No distortion of lower symmetry was looked for, except any that an order of spins or orbitals brings, so the crystal may be unstable against one.", "The values with spin–orbit coupling rest on a further run, with no atom moved. All the others leave it out.", "The hull is built from a list of measured and predicted phases of these elements, in the same method. Most of those were relaxed by a learned potential and then loosely by DFT, which in a few left the potential's cell as it was.", "In our tests the cohesive energies of 22 transition metals missed by 0.4 eV per atom on average, and a compound carries its elements' errors in proportion.", "The states at the Fermi level are averaged over about 0.1 eV.", "A label such as Y1 counts that element's sites, in the structure's order.", "Our list of phases has no other structure of this formula, so none was compared."], "structure": {"cell": {"a": 3.857, "b": 12.906, "c": 7.36}, "sites": [["Y", "2a", 0, 0, 0], ["Y", "4d", 0, 0.2017, 0.3666], ["Rh", "2a", 0, 0, 0.5326], ["Ir", "4e", 0.5, 0.1663, 0.0799], ["In", "4e", 0.5, 0.1233, 0.702], ["Ge", "2b", 0.5, 0, 0.3109]], "relaxed_in": "r²SCAN", "before_relaxation": {"source": "a calculated one from the Open Quantum Materials Database", "space_group": "Amm2", "cell": {"a": 3.872, "b": 12.983, "c": 7.416}, "sites": [["Y", "2a", 0, 0, 0], ["Y", "4d", 0, 0.2004, 0.37], ["Rh", "2a", 0, 0, 0.5464], ["Ir", "4e", 0.5, 0.1626, 0.0847], ["In", "4e", 0.5, 0.1267, 0.7052], ["Ge", "2b", 0.5, 0, 0.3189]]}}, "values": {"formation_energy_eV_per_atom": -0.863, "energy_above_hull_meV_per_atom": 30, "cohesive_energy_eV_per_atom": 5.39, "band_gap_eV": 0.0, "states_at_fermi_level_per_eV_per_atom": 0.62, "unenhanced_sommerfeld_coefficient_mJ_per_K2_per_mol_of_atoms": 1.45, "density_g_per_cm3": 9.58, "volume_Å3_per_atom": 20.35, "magnetic_order": "none", "formation_energy_with_spin_orbit_eV_per_atom": -0.854, "band_gap_with_spin_orbit_eV": 0.0, "states_at_fermi_level_with_spin_orbit_per_eV_per_atom": 0.6, "dimensions_of_bonding": 3, "is_polar": true, "nearest_neighbours_Å": {"Rh–Ge": 2.53, "Ir–Ge": 2.74, "Rh–In": 2.79, "Y–Rh": 2.88, "Y–Ir": 2.89}, "neighbours": {"Y1": "4 Ir at 2.94 Å, 2 Ge at 2.99 Å, 4 In at 3.33 Å and 1 Rh at 3.44 Å", "Y2": "1 Rh at 2.88 Å, 4 Ir (2 at 2.89 and 2 at 3.01 Å), 4 In (2 at 3.21 and 2 at 3.29 Å) and 2 Ge at 3.27 Å", "Rh": "2 Ge at 2.53 Å (100° apart), 4 In at 2.79 Å and 3 Y (2 at 2.88 and 1 at 3.44 Å)", "Ir": "1 Ge at 2.74 Å, 2 In at 2.84 and 2.86 Å and 6 Y (2 at 2.89, 2 at 2.94 and 2 at 3.01 Å)", "In": "2 Rh at 2.79 Å, 2 Ir at 2.84 and 2.86 Å, 1 In at 3.18 Å, 6 Y (2 at 3.21, 2 at 3.29 and 2 at 3.33 Å) and 1 Ge at 3.29 Å", "Ge": "2 Rh at 2.53 Å, 2 Ir at 2.74 Å, 6 Y (2 at 2.99 and 4 at 3.27 Å) and 2 In at 3.29 Å"}, "shortest_distances_of_other_pairs_Å": {"Y–Y": 3.75, "Rh–Rh": 3.86, "Ir–Ir": 3.86, "Ge–Ge": 3.86}, "lowest_mixture_of_other_formulas": [{"formula": "Y3RhIr2In3", "space_group": "P-62m", "share_of_atoms": 0.667, "formation_energy_eV_per_atom": -0.825, "structure_is_from": "OQMD"}, {"formula": "Y2RhIrGe2", "space_group": "Pmc2_1", "share_of_atoms": 0.222, "formation_energy_eV_per_atom": -1.037, "structure_is_by_analogy": true}, {"formula": "YIrGe", "space_group": "Pnma", "share_of_atoms": 0.111, "formation_energy_eV_per_atom": -1.017, "structure_is_from": "the Materials Project"}], "energy_above_that_mixture_meV_per_atom": 30}, "notes_on_the_results": {"notes": ["The formation energy is relative to hcp Y (ferromagnetic in r²SCAN, unlike the real metal; the moments lower that metal by about 40 meV per Y atom), fcc Rh, fcc Ir, tetragonal In and diamond Ge.", "No lower state came from starting with parallel spins."]}, "run_times": {"relaxation_and_ground_state": ["The learned potential PET-MAD, first guess at the structure, which DFT may not use (9 atoms): 12 s on 4 vCPUs (Intel Xeon).", "r²SCAN single point, 5 runs (9 atoms): from 15 s (54 k-points, spin-polarised) to 36 s (180 k-points, spin-polarised, light settings) on 4 vCPUs (AMD EPYC), summing to 2.1 min.", "r²SCAN relaxation (9 atoms, 224 k-points, 6 steps): 13 s on 16 vCPUs (AMD EPYC).", "r²SCAN single point with band energies (9 atoms, 240 k-points, bands at 226 k-points): 21 s on 16 vCPUs (AMD EPYC).", "r²SCAN single point with density of states (9 atoms, 128 k-points, 1,024-point k-mesh for the density of states): 11 s on 16 vCPUs (AMD EPYC).", "r²SCAN+SOC single point with density of states (9 atoms, 128 k-points, 1,024-point k-mesh for the density of states): 41 s on 16 vCPUs (AMD EPYC).", "Together these used 32 vCPU-minutes."]}}